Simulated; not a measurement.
{"formula": "Na2Au2Si", "space_group": "C2/c", "property": "Bader charges", "method": {"name": "r²SCAN, with Bader's analysis of the density", "program": "our DFT code", "known_error": "In our tests on over 100 crystals, our DFT code's and VASP's mean charges of an element differed by 0.01 e in the median, and by about 0.3 e at most, in perchlorates, where our DFT code's match a calculation with all the electrons."}, "notes": ["A Bader charge is not an oxidation state: in a salt it's usually smaller, and in an alloy it also counts how the atoms share the space.", "Our own script averages the atoms' charges, and gives any maximum of the density on a bond between two like atoms of a non-metal or metalloid to those atoms.", "Electrons between the atoms, as in an electride, count as an atom's unless the density has a maximum there.", "The values leave out spin–orbit coupling."], "values": {"mean_charges_e": {"Na": 0.82, "Au": -0.98, "Si": 0.33}, "mean_basin_volumes_Å3": {"Na": 9.8, "Au": 32.0, "Si": 23.3}}, "structure": {"cell": {"a": 9.591, "b": 5.778, "c": 7.821, "beta": 99.59}, "sites": [["Na", "8f", 0.1534, 0.116, 0.1603], ["Au", "8f", 0.1243, 0.3622, 0.4992], ["Si", "4e", 0, 0.5914, 0.25]], "relaxed_in": "r²SCAN", "starting_structure": "a calculated one from the Alexandria database"}, "ground_state": {"method": "r²SCAN", "program": "our DFT code", "energy_above_hull_meV_per_atom": 49, "magnetic_order": "none"}, "notes_on_the_results": {"notes": ["The remaining notes are on the crystal's structure and ground state.", "The crystal lies 49 meV per atom above another structure of this formula, one from our own calculations in space group Fdd2."]}, "run_times": {"this_property": ["Our DFT code, r²SCAN single point with Bader charges (10 atoms, 480 k-points): 7 s on 16 vCPUs (AMD EPYC)."]}}